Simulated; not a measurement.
{"formula": "Ta2Pd5Pt5", "space_group": "C2/m", "property": "relaxed structure and formation energy", "method": {"name": "r²SCAN", "program": "our DFT code", "known_error": "On alloys and other crystals with few anions or none in our tests, it missed measured formation enthalpies by 0.05 eV per atom and volumes by 1.5% on average. Its competing phases and elements may have used any of our builds. Put on one zero, their energies agreed within 0.13 meV per atom in nine of ten, but about one magnetic run in fifty ended in another state."}, "notes": ["A learned potential took the relaxation's first steps, and DFT finished it. No distortion of lower symmetry was looked for, except any that an order of spins or orbitals brings, so the crystal may be unstable against one.", "The values with spin–orbit coupling rest on a further run, with no atom moved. All the others leave it out. In our tests on six compounds, our DFT code and VASP differed by 0.01 eV per atom on average in the coupling's effect on the formation energy.", "The hull is built from a list of measured and predicted phases of these elements, in the same method. Most of those were relaxed by a learned potential and then loosely by DFT, which in a few left the potential's cell as it was.", "In our tests the cohesive energies of 22 transition metals missed by 0.4 eV per atom on average, and a compound carries its elements' errors in proportion.", "The states at the Fermi level are averaged over about 0.1 eV.", "A label such as Pd1 counts that element's sites, in the structure's order.", "The formation energy is relative to bcc Ta, fcc Pd (ferromagnetic in r²SCAN, unlike the real metal; the moments lower that metal by about 10 meV per Pd atom) and fcc Pt.", "Our list of phases has no other structure of this formula, so none was compared."], "values": {"formation_energy_eV_per_atom": -0.537, "energy_above_hull_meV_per_atom": 0, "cohesive_energy_eV_per_atom": 5.94, "band_gap_eV": 0.0, "states_at_fermi_level_per_eV_per_atom": 0.45, "unenhanced_sommerfeld_coefficient_mJ_per_K2_per_mol_of_atoms": 1.07, "density_g_per_cm3": 16.88, "volume_Å3_per_atom": 15.32, "magnetic_order": "none", "formation_energy_with_spin_orbit_eV_per_atom": -0.525, "band_gap_with_spin_orbit_eV": 0.0, "states_at_fermi_level_with_spin_orbit_per_eV_per_atom": 0.48, "dimensions_of_bonding": 3, "is_polar": false, "nearest_neighbours_Å": {"Pt–Pt": 2.71, "Ta–Pt": 2.71, "Ta–Pd": 2.74, "Pd–Pt": 2.75}, "neighbours": {"Ta": "7 Pt at 2.71 to 2.82 Å and 5 Pd at 2.74 to 2.83 Å [cuboctahedron]", "Pd1": "2 Ta at 2.76 Å, 8 Pt (4 at 2.77 and 4 at 2.80 Å) and 2 Pd at 2.87 Å [cuboctahedron]", "Pd2": "5 Pt (2 at 2.75, 2 at 2.80 and 1 at 2.89 Å), 5 Pd (2 at 2.76, 2 at 2.81 and 1 at 2.82 Å) and 2 Ta at 2.78 and 2.83 Å [cuboctahedron]", "Pd3": "2 Ta at 2.74 Å, 6 Pt at 2.75 to 2.88 Å and 4 Pd (2 at 2.76, 1 at 2.82 and 1 at 2.87 Å) [cuboctahedron]", "Pt1": "2 Pt at 2.71 Å, 6 Pd at 2.75 Å and 4 Ta at 2.82 Å [cuboctahedron]", "Pt2": "4 Pt (1 at 2.76, 2 at 2.77 and 1 at 2.84 Å), 3 Ta (1 at 2.77 and 2 at 2.78 Å) and 5 Pd (2 at 2.77, 1 at 2.79 and 2 at 2.81 Å) [cuboctahedron]", "Pt3": "2 Ta at 2.71 Å, 3 Pt (1 at 2.71, 1 at 2.76 and 1 at 2.84 Å) and 7 Pd (4 at 2.80, 2 at 2.88 and 1 at 2.89 Å) [cuboctahedron]"}, "shortest_distances_of_other_pairs_Å": {"Ta–Ta": 3.92}, "lowest_mixture_of_other_formulas": [{"formula": "TaPd4Pt4", "space_group": "I4/mmm", "share_of_atoms": 0.487, "formation_energy_eV_per_atom": -0.403, "structure_is_by_analogy": true}, {"formula": "TaPdPt2", "space_group": "P2_1/m", "share_of_atoms": 0.4, "formation_energy_eV_per_atom": -0.73, "structure_is_from": "our own calculations"}, {"formula": "TaPd8", "space_group": "I4/mmm", "share_of_atoms": 0.113, "formation_energy_eV_per_atom": -0.328, "structure_is_from": "OQMD"}], "energy_above_that_mixture_meV_per_atom": -12}, "structure": {"cell": {"a": 11.776, "b": 3.918, "c": 8.852, "beta": 115.78}, "sites": [["Ta", "4i", 0.0855, 0, 0.7548], ["Pd", "2a", 0, 0, 0], ["Pd", "4i", 0.1648, 0, 0.5017], ["Pd", "4i", 0.2553, 0, 0.254], ["Pt", "2d", 0, 0.5, 0.5], ["Pt", "4i", 0.3327, 0, 0.9979], ["Pt", "4i", 0.4247, 0, 0.7493]], "relaxed_in": "r²SCAN", "before_relaxation": {"source": "a calculated one from the Alexandria database", "space_group": "C2/m", "cell": {"a": 11.866, "b": 3.952, "c": 8.925, "beta": 115.84}, "sites": [["Ta", "4i", 0.0852, 0, 0.7549], ["Pd", "2a", 0, 0, 0], ["Pd", "4i", 0.1648, 0, 0.5017], ["Pd", "4i", 0.2551, 0, 0.2535], ["Pt", "2d", 0, 0.5, 0.5], ["Pt", "4i", 0.3327, 0, 0.9983], ["Pt", "4i", 0.4245, 0, 0.7492]]}}, "notes_on_the_results": {"notes": ["The relaxed crystal is itself among the listed phases, one from Alexandria.", "No lower state came from starting with parallel spins."]}, "run_times": {"relaxation_and_ground_state": ["The learned potential PET-MAD, first guess at the structure, which DFT may not use (12 atoms): 15 s on 4 vCPUs (AMD EPYC).", "Our DFT code, r²SCAN single point, 2 runs (12 atoms): 15 s (200 k-points, light settings) and 20 s (54 k-points, spin-polarised) on 4 vCPUs (AMD EPYC).", "Our DFT code, r²SCAN single point, 3 runs (12 atoms): from 6 s to 13 s (both of those: 200 k-points, spin-polarised, light settings) on 16 vCPUs (AMD EPYC), summing to 31 s.", "Our DFT code, r²SCAN relaxation (12 atoms, 240 k-points, 5 steps): 16 s on 16 vCPUs (AMD EPYC).", "Our DFT code, r²SCAN single point with band energies (12 atoms, 240 k-points, bands at 314 k-points): 28 s on 16 vCPUs (AMD EPYC).", "Our DFT code, r²SCAN single point with density of states (12 atoms, 108 k-points, 864-point k-mesh for the density of states): 15 s on 16 vCPUs (AMD EPYC).", "Our DFT code, r²SCAN+SOC single point with density of states (12 atoms, 108 k-points, 864-point k-mesh for the density of states): 59 s on 16 vCPUs (AMD EPYC).", "Together these used 43 vCPU-minutes."]}}